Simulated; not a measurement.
{"formula": "Sr2Fe3O3S2", "space_group": "Pbam", "property": "magnetic ordering temperature, exchange couplings and magnons", "method": {"name": "r²SCAN fit to collinear orders' energies, with a classical Monte Carlo", "program": "The DFT code and UppASD 6.0.2", "known_error": "On insulators in our tests, it came within a quarter of the measured ordering temperature for 8 of 17, and was mostly too high."}, "notes": ["Those differ slightly, which adds to the error of any difference between the runs, and can by itself fail a check.", "These values belong to the calculated collinear order, which may well not be the real one, and another order would have others.", "The couplings are from the energies of collinear orders, with the relaxed crystal held. 24 runs were made, in cells of up to 40 atoms. The k-meshes have 32 to 72 points. The order's distortion, which is averaged out of the structure, is left out of these runs too. It lowers the calculated order, so the model can understate that order's stability and its ordering temperature.", "The model leaves out anisotropy, which can hold a collinear order against a small gain.", "The Curie–Weiss temperature is much rougher than an ordering temperature, and can have the wrong sign where couplings compete.", "A coupling's neighbours are the number of such pairs that an atom of its first site has, on average.", "With the same couplings, quantum spins S would have mean-field and Curie–Weiss temperatures (S + 1)/S times as large as these classical ones.", "For Cr, Mn, Fe and Ni, r²SCAN's couplings are about 1.2 to 2.2 times too strong (judging by Alaei et al., arXiv:2504.15764). Classical spins order too low, which partly hides that in the temperature.", "An element's sites are numbered as they come in the structure.", "The remaining notes are on the crystal's structure and ground state.", "r²SCAN can choose the wrong magnetic order, or give one to a crystal that really has none.", "r²SCAN puts the magnetic metals Cr, Fe and Co too low in energy beside many of their compounds, so this crystal's energy above the hull may be too high."], "caution": "Some of these results are doubtful; see the notes after them.", "structure": {"cell": {"a": 7.653, "b": 9.904, "c": 3.922}, "sites": [["Sr", "4g", 0.0909, 0.3417, 0], ["Fe", "2a", 0, 0, 0], ["Fe", "4h", 0.2469, 0.5851, 0.5], ["O", "2d", 0, 0.5, 0.5], ["O", "4g", 0.2325, 0.091, 0], ["S", "4h", 0.1008, 0.8404, 0.5]], "relaxed_in": "r²SCAN", "starting_structure": "a calculated one from the Open Quantum Materials Database"}, "values": {"neel_temperature_K": null, "mean_field_temperature_K": null, "curie_weiss_temperature_K": -452, "model_keeps_the_order": false, "magnon_bandwidth_meV": null, "mean_spins_with_what_they_induce_μB": {"Fe1": 4.0, "Fe2": 4.0}, "chief_couplings": [{"pair": "Fe1–Fe2", "distance_Å": 2.88, "neighbours": 4, "spins": "half opposed", "J_meV": -13.1}, {"pair": "Fe1–Fe2", "distance_Å": 4.93, "neighbours": 4, "spins": "half opposed", "J_meV": -6.6}, {"pair": "Fe1–Fe2", "distance_Å": 6.1, "neighbours": 4, "spins": "half opposed", "J_meV": -0.45}, {"pair": "Fe1–Fe2", "distance_Å": 7.35, "neighbours": 4, "spins": "half opposed", "J_meV": -0.45}, {"pair": "Fe1–Fe1", "distance_Å": 3.92, "neighbours": 2, "spins": "opposed", "J_meV": 7.8}, {"pair": "Fe1–Fe1", "distance_Å": 6.26, "neighbours": 4, "spins": "half opposed", "J_meV": -1.6}, {"pair": "Fe2–Fe2", "distance_Å": 3.92, "neighbours": 2, "spins": "opposed", "J_meV": -33.9}, {"pair": "Fe2–Fe2", "distance_Å": 4.14, "neighbours": 1, "spins": "opposed", "J_meV": -33.4}, {"pair": "Fe2–Fe2", "distance_Å": 4.23, "neighbours": 1, "spins": "parallel", "J_meV": 9.8}, {"pair": "Fe2–Fe2", "distance_Å": 4.95, "neighbours": 2, "spins": "half opposed", "J_meV": -2.6}, {"pair": "Fe2–Fe2", "distance_Å": 5.7, "neighbours": 2, "spins": "parallel", "J_meV": -1.1}, {"pair": "Fe2–Fe2", "distance_Å": 5.76, "neighbours": 2, "spins": "opposed", "J_meV": 0.5}]}, "ground_state": {"method": "r²SCAN", "program": "dft", "energy_above_hull_meV_per_atom": 74, "magnetic_order": "antiferromagnetic"}, "notes_on_the_results": {"notes": ["They are fitted to E = −Σ J e·e over pairs of unit vectors, so a positive J favours parallel spins. There are 16 couplings, out to 7.3 Å, which take in those of longer bonds. Of the couplings, 4 are too small to tell from none, and taken as none. The fit has no separate term for one bond within that reach. The fit misses the energies by 0.45 meV per spin, where those energies span 95 meV per spin. One of the orders lies 2.4 meV per spin below the calculated order.", "All of one atom's couplings add up to: Fe1 −15.6, Fe2 +108 meV. In such a sum each counts as positive where it favours this order. In the model, parallel spins lie 92 meV per spin above this order, with the structure held.", "Cooled in UppASD, the model ends in a spiral or canted state, 7.3 meV per spin below this order. That gain is 18.1% of the cooled state's energy. In that state the Fe1–Fe2 pairs at 2.88 Å that are parallel in this order have a mean cosine of −0.20, and the Fe1–Fe2 pairs at 2.88 Å that are opposed in this order have a mean cosine of −0.20.", "In a classical Monte Carlo (UppASD) the cooled state orders at 114 K, against 418 K in mean field. Since that state isn't the collinear order that was calculated, neither of its temperatures is given as a value. In one direction its order has next to no stiffness, since its layers or chains are hardly coupled or since couplings cancel, and a lone layer or chain of such spins never quite orders. So the Monte Carlo's figure is only an estimate: the temperature at which the order spreads across the finite sample that was simulated, or across one of its layers. Whether and where the real crystal orders would depend on its anisotropy and on quantum fluctuations, which are left out.", "The remaining notes are on the crystal's structure and ground state.", "In its magnetic order, a distortion shifts atoms by up to 0.08 Å, which is averaged out in the structure that is given.", "Without a U, the gap in r²SCAN of a compound with moments on an open d shell can be several times too narrow."]}, "run_times": {"this_property": ["r²SCAN single point, 17 runs (spin-polarised): from 13 s (20 atoms, 72 k-points) to 42 s (40 atoms, 36 k-points) on 16 vCPUs (AMD EPYC), summing to 7.5 min.", "r²SCAN single point, 2 runs (20 atoms, 72 k-points, spin-polarised): 35 to 68 s each on 4 vCPUs (AMD EPYC).", "r²SCAN single point, 4 runs (40 atoms, spin-polarised): from 52 s (36 k-points) to 57 s (32 k-points) on 16 vCPUs (AMD EPYC), summing to 3.6 min.", "r²SCAN single point (20 atoms, 72 k-points, spin-polarised): 62 s on 4 vCPUs (AMD EPYC).", "UppASD, classical Heisenberg Monte Carlo temperature scan with the model's ground state (12 spins and 116 couplings per cell, supercells of some thousands of spins): 92 s on 16 vCPUs (AMD EPYC).", "Together these used 3.6 vCPU-hours."]}}